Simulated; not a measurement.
{"formula": "LaRhGa", "space_group": "P4/nmm", "property": "plasma frequency and Fermi velocity", "method": {"name": "r²SCAN", "program": "The DFT code and BoltzTraP2 26.3.1", "known_error": "In our tests on 28 metals, its plasma frequencies missed the measured ones by 13% in the median and were mostly too high, most of all in the magnets Fe and FeSn, at 1.7 and 2.6 times the measured."}, "notes": ["BoltzTraP2 interpolated the bands from 147 irreducible k-points. The sums over the Fermi surface are at 300 K, without spin–orbit coupling. The plasma frequency is Drude's, unscreened. All electrons are taken to have one mean free path λ, which isn't calculated. Correlations that make electrons heavier are left out."], "caution": "The crystal's structure or ground state is in some doubt; see the notes after the results.", "structure": {"origin_choice": 2, "cell": {"a": 4.333, "c": 7.193}, "sites": [["La", "2c", 0.25, 0.25, 0.3079], ["Rh", "2a", 0.75, 0.25, 0], ["Ga", "2c", 0.25, 0.25, 0.8143]], "relaxed_in": "r²SCAN", "starting_structure": "a calculated one from the Alexandria database"}, "values": {"plasma_frequency_eV": 3.57, "rms_fermi_velocity_1e5_m_per_s": 3.68, "resistivity_times_mean_free_path_1e-16_ohm_m2": 15.3, "lowest_plasma_frequency_eV": 3.37, "highest_plasma_frequency_eV": 3.94, "resistivity_times_mean_free_path_along_best_axis_1e-16_ohm_m2": 12.5, "resistivity_times_mean_free_path_along_worst_axis_1e-16_ohm_m2": 17.3}, "ground_state": {"method": "r²SCAN", "program": "dft", "energy_above_hull_meV_per_atom": 44, "magnetic_order": "none"}, "notes_on_the_results": {"notes": ["The plasma frequency is 3.37 eV in the ab plane and 3.94 along c, with a root mean square of 3.57. On their own k-mesh, these sums have 0.81 states per eV and atom at the Fermi level.", "The resistivity times λ is 17.3 × 10⁻¹⁶ Ω m² in the ab plane and 12.5 along c, with a harmonic mean of 15.3.", "The remaining notes are on the crystal's structure and ground state.", "The crystal lies 44 meV per atom above another structure of this formula, one built by analogy with a form of CeRhGa, in space group Pnma."]}, "run_times": {"this_property": ["r²SCAN single point with band energies, 2 runs (6 atoms, 384 k-points): 15 s (bands at 65 k-points) and 21 s (bands at 147 k-points) on 4 vCPUs (Intel Xeon).", "r²SCAN single point with band energies (6 atoms, 384 k-points, bands at 320 k-points): 12 s on 16 vCPUs (Intel Xeon).", "BoltzTraP2, band interpolation and Boltzmann transport, 2 runs (6 atoms): 2 s (7 bands, 147 irreducible k-points) and 3 s (6 bands, 65 irreducible k-points) on 4 vCPUs (AMD EPYC).", "Together these used 5.9 vCPU-minutes."]}}